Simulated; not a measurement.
{"material": "amorphous In₂O₃ on 4H-SiC", "family": "amorphous insulators on GaN and silicon carbide", "design": {"channel": "4H-SiC", "host": "In", "guest": null, "share": 0.4, "nitrogen": 0}, "what": "one periodic stack of amorphous In₂O₃ and 4H-SiC(0001), with two interfaces", "formula": "In44C120H24O78Si120", "method": "Quenched from the melt with the learned potential PET-MAD, and partly relaxed in r²SCAN with the channel's inner planes held. The barriers use this stack's line-up, HSE06 edges for the channel, and dielectric-dependent PBE0 edges for the vibrating glass. The channel is two mirrored halves, whose backs are capped with hydrogen and face each other across a gap.", "check_against_measurements": {"summary": "Barriers for holes were compared with 18 photoemission values from three groups, mostly of simple oxides on GaN. A change of insulator within one group's values was 0.63 eV off, against 1.03 eV for predicting no change, but among the metal oxides alone it was hardly better than predicting no change. Barriers for electrons failed the same check (1.6 eV off, no better than no change), and oxynitrides, the interface's own dipole and the other properties are unchecked.", "properties": {"barrier for holes": {"bar": "missed, with an error in a change of 0.63 eV, where 0.5 was allowed and predicting no change gives 1.03", "least_change_taken_as_resolved": "0.65 eV"}}, "failed": {"barrier for electrons": "an error in a change of 1.63 eV, against a bar of 0.50 and 1.60 for predicting no change"}}, "caveats": ["The hybrid's gaps of these glasses can miss those of real films by about 2 eV either way. Silica's is 9.9 eV against a measured 8.9 (Afanas'ev and Stesmans, 2000), and MgO's barriers on GaN are 2.3 eV for holes and 0.1 for electrons, against a measured 1.2 and 2.8 (Supardan and colleagues, 2019)."], "caution": "Some of these results are doubtful; see the notes after them.", "quench_ps": 13.8, "barriers_ev": {"electrons": -2.692, "holes": 1.908}, "r2scan_gap_at_one_k_point_ev": 0.697, "largest_force_left_ev_angstrom": 0.101, "structure_from_learned_potential": {"lattice_angstrom": [[9.228, 5.328, 0.0], [-9.228, 5.328, 0.0], [0.0, 0.0, 46.877]], "sites_fractional": [["Si", 0.9958, 0.501, 0.5843], ["Si", 0.1658, 0.832, 0.5846], ["Si", 0.0016, 0.0043, 0.5848], ["Si", 0.1667, 0.3354, 0.5845], ["Si", 0.334, 0.6644, 0.5837], ["Si", 0.3306, 0.1648, 0.5847], ["Si", 0.4973, 0.4965, 0.5844], ["Si", 0.6664, 0.8335, 0.5848], ["Si", 0.4987, 0.9984, 0.5858], ["Si", 0.6616, 0.3313, 0.5867], ["Si", 0.8321, 0.6677, 0.5845], ["Si", 0.8331, 0.1682, 0.5868], ["C", 0.1665, 0.6665, 0.5711], ["C", 0.333, 0.9988, 0.5716], ["C", 0.1669, 0.1685, 0.571], ["C", 0.333, 0.4992, 0.5704], ["C", 0.5002, 0.8343, 0.5712], ["C", 0.4979, 0.3304, 0.5713], ["C", 0.6653, 0.6667, 0.5713], ["C", 0.8331, 0.0017, 0.5721], ["C", 0.6655, 0.1666, 0.5728], ["C", 0.8274, 0.4986, 0.5715], ["C", 0.9999, 0.8349, 0.5715], ["C", 0.9979, 0.3334, 0.5717], ["Si", 0.1666, 0.6667, 0.531], ["Si", 0.3337, 0.9999, 0.5312], ["Si", 0.1669, 0.1672, 0.531], ["Si", 0.3331, 0.4997, 0.5307], ["Si", 0.5002, 0.834, 0.5311], ["Si", 0.4998, 0.3326, 0.5312], ["Si", 0.6663, 0.6667, 0.5311], ["Si", 0.8333, 0.0006, 0.5315], ["Si", 0.6667, 0.1669, 0.5318], ["Si", 0.8314, 0.4993, 0.5313], ["Si", 0.0, 0.8337, 0.5312], ["Si", 0.9993, 0.333, 0.5314], ["C", 0.1667, 0.5, 0.5176], ["C", 0.3333, 0.8333, 0.5176], ["C", 0.1667, 1.0, 0.5176], ["C", 0.3333, 0.3333, 0.5176], ["C", 0.5, 0.6667, 0.5176], ["C", 0.5, 0.1667, 0.5176], ["C", 0.6667, 0.5, 0.5176], ["C", 0.8333, 0.8333, 0.5176], ["C", 0.6667, 1.0, 0.5176], ["C", 0.8333, 0.3333, 0.5176], ["C", 0.0, 0.6667, 0.5176], ["C", 0.0, 0.1667, 0.5176], ["Si", 0.1667, 0.5, 0.4772], ["Si", 0.3333, 0.8333, 0.4772], ["Si", 0.1667, 1.0, 0.4772], ["Si", 0.3333, 0.3333, 0.4772], ["Si", 0.5, 0.6667, 0.4772], ["Si", 0.5, 0.1667, 0.4772], ["Si", 0.6667, 0.5, 0.4772], ["Si", 0.8333, 0.8333, 0.4772], ["Si", 0.6667, 1.0, 0.4772], ["Si", 0.8333, 0.3333, 0.4772], ["Si", 0.0, 0.6667, 0.4772], ["Si", 0.0, 0.1667, 0.4772], ["C", 0.1667, 0.6667, 0.4637], ["C", 0.3333, 0.0, 0.4637], ["C", 0.1667, 0.1667, 0.4637], ["C", 0.3333, 0.5, 0.4637], ["C", 0.5, 0.8333, 0.4637], ["C", 0.5, 0.3333, 0.4637], ["C", 0.6667, 0.6667, 0.4637], ["C", 0.8333, 0.0, 0.4637], ["C", 0.6667, 0.1667, 0.4637], ["C", 0.8333, 0.5, 0.4637], ["C", 0.0, 0.8333, 0.4637], ["C", 0.0, 0.3333, 0.4637], ["Si", 0.1667, 0.6667, 0.4235], ["Si", 0.3333, 0.0, 0.4235], ["Si", 0.1667, 0.1667, 0.4235], ["Si", 0.3333, 0.5, 0.4235], ["Si", 0.5, 0.8333, 0.4235], ["Si", 0.5, 0.3333, 0.4235], ["Si", 0.6667, 0.6667, 0.4235], ["Si", 0.8333, 0.0, 0.4235], ["Si", 0.6667, 0.1667, 0.4235], ["Si", 0.8333, 0.5, 0.4235], ["Si", 0.0, 0.8333, 0.4235], ["Si", 0.0, 0.3333, 0.4235], ["C", 1.0, 0.5, 0.4102], ["C", 0.1667, 0.8333, 0.4102], ["C", 0.0, 0.0, 0.4102], ["C", 0.1667, 0.3333, 0.4102], ["C", 0.3333, 0.6667, 0.4102], ["C", 0.3333, 0.1667, 0.4102], ["C", 0.5, 0.5, 0.4102], ["C", 0.6667, 0.8333, 0.4102], ["C", 0.5, 1.0, 0.4102], ["C", 0.6667, 0.3333, 0.4102], ["C", 0.8333, 0.6667, 0.4102], ["C", 0.8333, 0.1667, 0.4102], ["Si", 1.0, 0.5, 0.3698], ["Si", 0.1667, 0.8333, 0.3698], ["Si", 0.0, 0.0, 0.3698], ["Si", 0.1667, 0.3333, 0.3698], ["Si", 0.3333, 0.6667, 0.3698], ["Si", 0.3333, 0.1667, 0.3698], ["Si", 0.5, 0.5, 0.3698], ["Si", 0.6667, 0.8333, 0.3698], ["Si", 0.5, 1.0, 0.3698], ["Si", 0.6667, 0.3333, 0.3698], ["Si", 0.8333, 0.6667, 0.3698], ["Si", 0.8333, 0.1667, 0.3698], ["C", 0.1667, 0.6667, 0.3563], ["C", 0.3333, 0.0, 0.3563], ["C", 0.1667, 0.1667, 0.3563], ["C", 0.3333, 0.5, 0.3563], ["C", 0.5, 0.8333, 0.3563], ["C", 0.5, 0.3333, 0.3563], ["C", 0.6667, 0.6667, 0.3563], ["C", 0.8333, 0.0, 0.3563], ["C", 0.6667, 0.1667, 0.3563], ["C", 0.8333, 0.5, 0.3563], ["C", 0.0, 0.8333, 0.3563], ["C", 0.0, 0.3333, 0.3563], ["H", 0.1667, 0.6667, 0.3335], ["H", 0.3333, 0.0, 0.3335], ["H", 0.1667, 0.1667, 0.3335], ["H", 0.3333, 0.5, 0.3335], ["H", 0.5, 0.8333, 0.3335], ["H", 0.5, 0.3333, 0.3335], ["H", 0.6667, 0.6667, 0.3335], ["H", 0.8333, 0.0, 0.3335], ["H", 0.6667, 0.1667, 0.3335], ["H", 0.8333, 0.5, 0.3335], ["H", 0.0, 0.8333, 0.3335], ["H", 0.0, 0.3333, 0.3335], ["Si", 0.0005, 0.5035, 0.0007], ["Si", 0.1634, 0.8347, 0.0012], ["Si", 0.0009, 0.005, 0.001], ["Si", 0.1681, 0.3368, 0.9991], ["Si", 0.334, 0.6708, 0.9988], ["Si", 0.3322, 0.1662, 0.001], ["Si", 0.4993, 0.5055, 0.9994], ["Si", 0.669, 0.8369, 0.0003], ["Si", 0.4994, 0.0025, 0.999], ["Si", 0.6658, 0.3373, 0.9987], ["Si", 0.8325, 0.6698, 0.9989], ["Si", 0.8346, 0.1753, 0.9991], ["C", 0.1679, 0.6695, 0.0134], ["C", 0.3326, 0.0006, 0.0139], ["C", 0.1679, 0.1703, 0.0138], ["C", 0.3332, 0.5044, 0.0129], ["C", 0.5006, 0.8356, 0.0128], ["C", 0.4993, 0.3367, 0.0125], ["C", 0.6663, 0.6691, 0.0133], ["C", 0.8337, 0.0061, 0.013], ["C", 0.6663, 0.1708, 0.0126], ["C", 0.8323, 0.5022, 0.0131], ["C", 0.9978, 0.8361, 0.0139], ["C", 0.0014, 0.3368, 0.0134], ["Si", 0.1672, 0.6671, 0.0536], ["Si", 0.3335, 0.0002, 0.0538], ["Si", 0.167, 0.1675, 0.0537], ["Si", 0.3334, 0.501, 0.0532], ["Si", 0.4998, 0.8335, 0.0532], ["Si", 0.5002, 0.3342, 0.0533], ["Si", 0.6665, 0.6669, 0.0534], ["Si", 0.8333, 0.0012, 0.0535], ["Si", 0.6669, 0.1675, 0.0531], ["Si", 0.8328, 0.5001, 0.0533], ["Si", 0.9993, 0.8335, 0.0538], ["Si", 0.0004, 0.3337, 0.0534], ["C", 0.1667, 0.5, 0.067], ["C", 0.3333, 0.8333, 0.067], ["C", 0.1667, 1.0, 0.067], ["C", 0.3333, 0.3333, 0.067], ["C", 0.5, 0.6667, 0.067], ["C", 0.5, 0.1667, 0.067], ["C", 0.6667, 0.5, 0.067], ["C", 0.8333, 0.8333, 0.067], ["C", 0.6667, 1.0, 0.067], ["C", 0.8333, 0.3333, 0.067], ["C", 0.0, 0.6667, 0.067], ["C", 0.0, 0.1667, 0.067], ["Si", 0.1667, 0.5, 0.1074], ["Si", 0.3333, 0.8333, 0.1074], ["Si", 0.1667, 1.0, 0.1074], ["Si", 0.3333, 0.3333, 0.1074], ["Si", 0.5, 0.6667, 0.1074], ["Si", 0.5, 0.1667, 0.1074], ["Si", 0.6667, 0.5, 0.1074], ["Si", 0.8333, 0.8333, 0.1074], ["Si", 0.6667, 1.0, 0.1074], ["Si", 0.8333, 0.3333, 0.1074], ["Si", 0.0, 0.6667, 0.1074], ["Si", 0.0, 0.1667, 0.1074], ["C", 0.1667, 0.6667, 0.1209], ["C", 0.3333, 0.0, 0.1209], ["C", 0.1667, 0.1667, 0.1209], ["C", 0.3333, 0.5, 0.1209], ["C", 0.5, 0.8333, 0.1209], ["C", 0.5, 0.3333, 0.1209], ["C", 0.6667, 0.6667, 0.1209], ["C", 0.8333, 0.0, 0.1209], ["C", 0.6667, 0.1667, 0.1209], ["C", 0.8333, 0.5, 0.1209], ["C", 0.0, 0.8333, 0.1209], ["C", 0.0, 0.3333, 0.1209], ["Si", 0.1667, 0.6667, 0.1611], ["Si", 0.3333, 0.0, 0.1611], ["Si", 0.1667, 0.1667, 0.1611], ["Si", 0.3333, 0.5, 0.1611], ["Si", 0.5, 0.8333, 0.1611], ["Si", 0.5, 0.3333, 0.1611], ["Si", 0.6667, 0.6667, 0.1611], ["Si", 0.8333, 0.0, 0.1611], ["Si", 0.6667, 0.1667, 0.1611], ["Si", 0.8333, 0.5, 0.1611], ["Si", 0.0, 0.8333, 0.1611], ["Si", 0.0, 0.3333, 0.1611], ["C", 1.0, 0.5, 0.1745], ["C", 0.1667, 0.8333, 0.1745], ["C", 0.0, 0.0, 0.1745], ["C", 0.1667, 0.3333, 0.1745], ["C", 0.3333, 0.6667, 0.1745], ["C", 0.3333, 0.1667, 0.1745], ["C", 0.5, 0.5, 0.1745], ["C", 0.6667, 0.8333, 0.1745], ["C", 0.5, 1.0, 0.1745], ["C", 0.6667, 0.3333, 0.1745], ["C", 0.8333, 0.6667, 0.1745], ["C", 0.8333, 0.1667, 0.1745], ["Si", 1.0, 0.5, 0.2148], ["Si", 0.1667, 0.8333, 0.2148], ["Si", 0.0, 0.0, 0.2148], ["Si", 0.1667, 0.3333, 0.2148], ["Si", 0.3333, 0.6667, 0.2148], ["Si", 0.3333, 0.1667, 0.2148], ["Si", 0.5, 0.5, 0.2148], ["Si", 0.6667, 0.8333, 0.2148], ["Si", 0.5, 1.0, 0.2148], ["Si", 0.6667, 0.3333, 0.2148], ["Si", 0.8333, 0.6667, 0.2148], ["Si", 0.8333, 0.1667, 0.2148], ["C", 0.1667, 0.6667, 0.2283], ["C", 0.3333, 0.0, 0.2283], ["C", 0.1667, 0.1667, 0.2283], ["C", 0.3333, 0.5, 0.2283], ["C", 0.5, 0.8333, 0.2283], ["C", 0.5, 0.3333, 0.2283], ["C", 0.6667, 0.6667, 0.2283], ["C", 0.8333, 0.0, 0.2283], ["C", 0.6667, 0.1667, 0.2283], ["C", 0.8333, 0.5, 0.2283], ["C", 0.0, 0.8333, 0.2283], ["C", 0.0, 0.3333, 0.2283], ["H", 0.1667, 0.6667, 0.2511], ["H", 0.3333, 0.0, 0.2511], ["H", 0.1667, 0.1667, 0.2511], ["H", 0.3333, 0.5, 0.2511], ["H", 0.5, 0.8333, 0.2511], ["H", 0.5, 0.3333, 0.2511], ["H", 0.6667, 0.6667, 0.2511], ["H", 0.8333, 0.0, 0.2511], ["H", 0.6667, 0.1667, 0.2511], ["H", 0.8333, 0.5, 0.2511], ["H", 0.0, 0.8333, 0.2511], ["H", 0.0, 0.3333, 0.2511], ["In", 0.8114, 0.6924, 0.9225], ["In", 0.4834, 0.8831, 0.7953], ["O", 0.7432, 0.3325, 0.7759], ["O", 0.6337, 0.3756, 0.7142], ["In", 0.1639, 0.997, 0.9396], ["In", 0.7786, 0.7629, 0.6967], ["O", 0.2998, 0.4747, 0.8077], ["O", 0.2204, 0.0899, 0.7947], ["O", 0.2401, 0.0269, 0.8635], ["In", 0.0285, 0.5934, 0.6968], ["O", 0.2757, 0.8971, 0.9165], ["In", 0.9676, 0.4981, 0.8746], ["O", 0.2175, 0.7616, 0.7191], ["O", 0.4002, 0.7254, 0.8967], ["O", 0.8028, 0.3036, 0.8966], ["O", 0.5149, 0.8608, 0.7485], ["O", 0.419, 0.7795, 0.8376], ["O", 0.3324, 0.6768, 0.9631], ["In", 0.1846, 0.9548, 0.7101], ["O", 0.6671, 0.863, 0.7979], ["In", 0.7127, 0.4916, 0.7525], ["O", 0.0847, 0.526, 0.7843], ["O", 0.1076, 0.501, 0.9116], ["O", 0.8741, 0.9575, 0.7373], ["O", 0.6358, 0.5972, 0.6697], ["O", 0.1627, 0.5806, 0.6679], ["O", 0.8062, 0.1772, 0.8356], ["O", 0.343, 0.6604, 0.6184], ["O", 0.3879, 0.2598, 0.6736], ["In", 0.9346, 0.3396, 0.7637], ["O", 0.1658, 0.3379, 0.6192], ["O", 0.839, 0.6767, 0.6196], ["O", 0.1789, 0.1605, 0.7272], ["O", 0.9299, 0.5319, 0.7368], ["O", 0.2521, 0.8184, 0.7952], ["In", 0.5516, 0.7261, 0.867], ["O", 0.6594, 0.3396, 0.9633], ["O", 0.0841, 0.0062, 0.6769], ["O", 0.7535, 0.9157, 0.8636], ["O", 0.9294, 0.5939, 0.9132], ["In", 0.8394, 0.3831, 0.9372], ["O", 0.5196, 0.0506, 0.8761], ["In", 0.4088, 0.2845, 0.7177], ["In", 0.7526, 0.1035, 0.8785], ["O", 0.8569, 0.4121, 0.6718], ["O", 0.6874, 0.5952, 0.7882], ["In", 0.7019, 0.2824, 0.8189], ["O", 0.586, 0.5862, 0.8437], ["O", 0.3153, 0.9442, 0.6744], ["In", 0.4651, 0.1407, 0.6503], ["O", 0.6523, 0.9739, 0.9179], ["In", 0.009, 0.8516, 0.6439], ["In", 0.8422, 0.9985, 0.8228], ["In", 0.0713, 0.0624, 0.8818], ["O", 0.4961, 0.9936, 0.6214], ["O", 0.9787, 0.18, 0.7861], ["In", 0.156, 0.9174, 0.8237], ["O", 0.6058, 0.0967, 0.6792], ["O", 0.3223, 0.1539, 0.6196], ["O", 0.1645, 0.8292, 0.6199], ["O", 0.8319, 0.6683, 0.965], ["In", 0.9746, 0.1142, 0.7039], ["O", 0.065, 0.8641, 0.7483], ["O", 0.5128, 0.3028, 0.829], ["In", 0.6803, 0.8081, 0.7568], ["O", 0.0045, 0.0137, 0.9661], ["O", 0.178, 0.337, 0.965], ["In", 0.683, 0.9953, 0.6492], ["In", 0.7401, 0.2693, 0.7047], ["O", 0.6685, 0.6478, 0.7317], ["O", 0.9558, 0.1534, 0.9046], ["O", 0.6135, 0.6537, 0.9091], ["O", 0.1274, 0.7293, 0.8513], ["O", 0.8932, 0.241, 0.7246], ["In", 0.4513, 0.3408, 0.9397], ["In", 0.1161, 0.7066, 0.7596], ["O", 0.8345, 0.171, 0.6222], ["In", 0.4126, 0.1356, 0.7742], ["In", 0.1957, 0.2015, 0.6491], ["In", 0.0586, 0.0479, 0.7646], ["O", 0.3322, 0.1572, 0.9657], ["O", 0.5198, 0.0842, 0.8033], ["In", 0.2929, 0.7761, 0.6477], ["O", 0.2407, 0.2163, 0.9136], ["O", 0.4974, 0.5143, 0.9642], ["In", 0.2099, 0.6221, 0.8215], ["O", 0.1518, 0.83, 0.9665], ["O", 0.6475, 0.3239, 0.6223], ["In", 0.4463, 0.9027, 0.7087], ["O", 0.7962, 0.951, 0.6801], ["O", 0.4945, 0.9952, 0.965], ["O", 0.0757, 0.2685, 0.6732], ["O", 0.6634, 0.8323, 0.6199], ["In", 0.5077, 0.0552, 0.9237], ["O", 0.4667, 0.3468, 0.7629], ["O", 0.3986, 0.0733, 0.7306], ["In", 0.8432, 0.02, 0.94], ["In", 0.1043, 0.3063, 0.8209], ["In", 0.1336, 0.3343, 0.9229], ["In", 0.5127, 0.7409, 0.9346], ["In", 0.1593, 0.6808, 0.9371], ["O", 0.5194, 0.2523, 0.91], ["In", 0.5077, 0.6465, 0.6448], ["O", 0.0493, 0.1214, 0.8423], ["O", 0.9383, 0.853, 0.8178], ["O", 0.4946, 0.4878, 0.6186], ["In", 0.4507, 0.2039, 0.8676], ["In", 0.4788, 0.4556, 0.8055], ["O", 0.984, 0.5067, 0.6183], ["In", 0.0185, 0.3808, 0.646], ["O", 0.8418, 0.1907, 0.9638], ["O", 0.9726, 0.907, 0.914], ["O", 0.6807, 0.841, 0.9652], ["O", 0.0062, 0.5094, 0.9658], ["In", 0.3236, 0.847, 0.8734], ["O", 0.8255, 0.4828, 0.8415], ["O", 0.4858, 0.8011, 0.6701], ["O", 0.9291, 0.7056, 0.6785], ["In", 0.7472, 0.5062, 0.6501], ["O", 0.0132, 0.0153, 0.6196], ["O", 0.0994, 0.4491, 0.8496], ["In", 0.7893, 0.6446, 0.8279]]}, "structure_after_r2scan": {"lattice_angstrom": [[9.228, 5.328, 0.0], [-9.228, 5.328, 0.0], [0.0, 0.0, 46.877]], "sites_fractional": [["Si", 0.9952, 0.4985, 0.5846], ["Si", 0.167, 0.8295, 0.5843], ["Si", 0.0024, 0.0021, 0.5849], ["Si", 0.1675, 0.333, 0.5841], ["Si", 0.3349, 0.6614, 0.5833], ["Si", 0.3315, 0.1622, 0.5843], ["Si", 0.4972, 0.4931, 0.5839], ["Si", 0.6667, 0.8303, 0.5845], ["Si", 0.4994, 0.9954, 0.5854], ["Si", 0.6617, 0.328, 0.5861], ["Si", 0.8326, 0.6657, 0.5841], ["Si", 0.8336, 0.1654, 0.5866], ["C", 0.1665, 0.6634, 0.5714], ["C", 0.3337, 0.9964, 0.5715], ["C", 0.1674, 0.1662, 0.571], ["C", 0.3332, 0.4965, 0.5701], ["C", 0.5006, 0.8316, 0.5711], ["C", 0.4983, 0.3277, 0.5711], ["C", 0.6654, 0.6639, 0.5713], ["C", 0.8336, 0.9992, 0.5722], ["C", 0.6662, 0.1638, 0.5727], ["C", 0.8281, 0.4967, 0.5715], ["C", 0.0008, 0.8331, 0.5716], ["C", 0.9984, 0.3318, 0.5719], ["Si", 0.1666, 0.666, 0.531], ["Si", 0.3337, 0.9993, 0.5311], ["Si", 0.1669, 0.1668, 0.5309], ["Si", 0.3332, 0.4992, 0.5305], ["Si", 0.5002, 0.8334, 0.5309], ["Si", 0.4998, 0.3322, 0.531], ["Si", 0.6663, 0.6661, 0.531], ["Si", 0.8334, 0.0002, 0.5314], ["Si", 0.6666, 0.1663, 0.5316], ["Si", 0.8316, 0.4989, 0.5311], ["Si", 0.0002, 0.8334, 0.5311], ["Si", 0.9993, 0.3327, 0.5313], ["C", 0.1667, 0.5, 0.5176], ["C", 0.3333, 0.8333, 0.5176], ["C", 0.1667, 1.0, 0.5176], ["C", 0.3333, 0.3333, 0.5176], ["C", 0.5, 0.6667, 0.5176], ["C", 0.5, 0.1667, 0.5176], ["C", 0.6667, 0.5, 0.5176], ["C", 0.8333, 0.8333, 0.5176], ["C", 0.6667, 1.0, 0.5176], ["C", 0.8333, 0.3333, 0.5176], ["C", 0.0, 0.6667, 0.5176], ["C", 0.0, 0.1667, 0.5176], ["Si", 0.1667, 0.5, 0.4772], ["Si", 0.3333, 0.8333, 0.4772], ["Si", 0.1667, 1.0, 0.4772], ["Si", 0.3333, 0.3333, 0.4772], ["Si", 0.5, 0.6667, 0.4772], ["Si", 0.5, 0.1667, 0.4772], ["Si", 0.6667, 0.5, 0.4772], ["Si", 0.8333, 0.8333, 0.4772], ["Si", 0.6667, 1.0, 0.4772], ["Si", 0.8333, 0.3333, 0.4772], ["Si", 0.0, 0.6667, 0.4772], ["Si", 0.0, 0.1667, 0.4772], ["C", 0.1667, 0.6667, 0.4637], ["C", 0.3333, 0.0, 0.4637], ["C", 0.1667, 0.1667, 0.4637], ["C", 0.3333, 0.5, 0.4637], ["C", 0.5, 0.8333, 0.4637], ["C", 0.5, 0.3333, 0.4637], ["C", 0.6667, 0.6667, 0.4637], ["C", 0.8333, 0.0, 0.4637], ["C", 0.6667, 0.1667, 0.4637], ["C", 0.8333, 0.5, 0.4637], ["C", 0.0, 0.8333, 0.4637], ["C", 0.0, 0.3333, 0.4637], ["Si", 0.1667, 0.6667, 0.4235], ["Si", 0.3333, 0.0, 0.4235], ["Si", 0.1667, 0.1667, 0.4235], ["Si", 0.3333, 0.5, 0.4235], ["Si", 0.5, 0.8333, 0.4235], ["Si", 0.5, 0.3333, 0.4235], ["Si", 0.6667, 0.6667, 0.4235], ["Si", 0.8333, 0.0, 0.4235], ["Si", 0.6667, 0.1667, 0.4235], ["Si", 0.8333, 0.5, 0.4235], ["Si", 0.0, 0.8333, 0.4235], ["Si", 0.0, 0.3333, 0.4235], ["C", 1.0, 0.5, 0.4102], ["C", 0.1667, 0.8333, 0.4102], ["C", 0.0, 0.0, 0.4102], ["C", 0.1667, 0.3333, 0.4102], ["C", 0.3333, 0.6667, 0.4102], ["C", 0.3333, 0.1667, 0.4102], ["C", 0.5, 0.5, 0.4102], ["C", 0.6667, 0.8333, 0.4102], ["C", 0.5, 1.0, 0.4102], ["C", 0.6667, 0.3333, 0.4102], ["C", 0.8333, 0.6667, 0.4102], ["C", 0.8333, 0.1667, 0.4102], ["Si", 1.0, 0.5, 0.3698], ["Si", 0.1667, 0.8333, 0.3698], ["Si", 0.0, 0.0, 0.3698], ["Si", 0.1667, 0.3333, 0.3698], ["Si", 0.3333, 0.6667, 0.3698], ["Si", 0.3333, 0.1667, 0.3698], ["Si", 0.5, 0.5, 0.3698], ["Si", 0.6667, 0.8333, 0.3698], ["Si", 0.5, 1.0, 0.3698], ["Si", 0.6667, 0.3333, 0.3698], ["Si", 0.8333, 0.6667, 0.3698], ["Si", 0.8333, 0.1667, 0.3698], ["C", 0.1667, 0.6667, 0.3563], ["C", 0.3333, 0.0, 0.3563], ["C", 0.1667, 0.1667, 0.3563], ["C", 0.3333, 0.5, 0.3563], ["C", 0.5, 0.8333, 0.3563], ["C", 0.5, 0.3333, 0.3563], ["C", 0.6667, 0.6667, 0.3563], ["C", 0.8333, 0.0, 0.3563], ["C", 0.6667, 0.1667, 0.3563], ["C", 0.8333, 0.5, 0.3563], ["C", 0.0, 0.8333, 0.3563], ["C", 0.0, 0.3333, 0.3563], ["H", 0.1667, 0.6667, 0.3335], ["H", 0.3333, 0.0, 0.3335], ["H", 0.1667, 0.1667, 0.3335], ["H", 0.3333, 0.5, 0.3335], ["H", 0.5, 0.8333, 0.3335], ["H", 0.5, 0.3333, 0.3335], ["H", 0.6667, 0.6667, 0.3335], ["H", 0.8333, 0.0, 0.3335], ["H", 0.6667, 0.1667, 0.3335], ["H", 0.8333, 0.5, 0.3335], ["H", 0.0, 0.8333, 0.3335], ["H", 0.0, 0.3333, 0.3335], ["Si", 0.0013, 0.5013, 0.0007], ["Si", 0.1645, 0.8324, 0.0012], ["Si", 0.002, 0.0024, 0.0005], ["Si", 0.1677, 0.3343, 0.999], ["Si", 0.3349, 0.6691, 0.9992], ["Si", 0.3328, 0.165, 0.001], ["Si", 0.499, 0.5037, 0.9994], ["Si", 0.669, 0.8347, 0.0006], ["Si", 0.5007, 0.0013, 0.9993], ["Si", 0.6666, 0.3362, 0.9993], ["Si", 0.8334, 0.6678, 0.9989], ["Si", 0.8344, 0.1737, 0.9997], ["C", 0.1682, 0.6676, 0.0133], ["C", 0.3332, 0.9993, 0.0136], ["C", 0.168, 0.1683, 0.0135], ["C", 0.3332, 0.5021, 0.0128], ["C", 0.5013, 0.8345, 0.0129], ["C", 0.4997, 0.3357, 0.0124], ["C", 0.6666, 0.6671, 0.0132], ["C", 0.8347, 0.0045, 0.0126], ["C", 0.6666, 0.1697, 0.0129], ["C", 0.8336, 0.5011, 0.013], ["C", 0.9988, 0.8345, 0.0136], ["C", 0.0018, 0.3351, 0.0134], ["Si", 0.1672, 0.6666, 0.0537], ["Si", 0.3332, 0.9997, 0.0538], ["Si", 0.1668, 0.1669, 0.0537], ["Si", 0.3333, 0.5004, 0.0533], ["Si", 0.5, 0.8332, 0.0534], ["Si", 0.5, 0.334, 0.0534], ["Si", 0.6664, 0.6663, 0.0535], ["Si", 0.8336, 0.001, 0.0535], ["Si", 0.6667, 0.1673, 0.0534], ["Si", 0.8331, 0.4999, 0.0534], ["Si", 0.9995, 0.8333, 0.0537], ["Si", 0.0003, 0.3334, 0.0536], ["C", 0.1667, 0.5, 0.067], ["C", 0.3333, 0.8333, 0.067], ["C", 0.1667, 1.0, 0.067], ["C", 0.3333, 0.3333, 0.067], ["C", 0.5, 0.6667, 0.067], ["C", 0.5, 0.1667, 0.067], ["C", 0.6667, 0.5, 0.067], ["C", 0.8333, 0.8333, 0.067], ["C", 0.6667, 1.0, 0.067], ["C", 0.8333, 0.3333, 0.067], ["C", 0.0, 0.6667, 0.067], ["C", 0.0, 0.1667, 0.067], ["Si", 0.1667, 0.5, 0.1074], ["Si", 0.3333, 0.8333, 0.1074], ["Si", 0.1667, 1.0, 0.1074], ["Si", 0.3333, 0.3333, 0.1074], ["Si", 0.5, 0.6667, 0.1074], ["Si", 0.5, 0.1667, 0.1074], ["Si", 0.6667, 0.5, 0.1074], ["Si", 0.8333, 0.8333, 0.1074], ["Si", 0.6667, 1.0, 0.1074], ["Si", 0.8333, 0.3333, 0.1074], ["Si", 0.0, 0.6667, 0.1074], ["Si", 0.0, 0.1667, 0.1074], ["C", 0.1667, 0.6667, 0.1209], ["C", 0.3333, 0.0, 0.1209], ["C", 0.1667, 0.1667, 0.1209], ["C", 0.3333, 0.5, 0.1209], ["C", 0.5, 0.8333, 0.1209], ["C", 0.5, 0.3333, 0.1209], ["C", 0.6667, 0.6667, 0.1209], ["C", 0.8333, 0.0, 0.1209], ["C", 0.6667, 0.1667, 0.1209], ["C", 0.8333, 0.5, 0.1209], ["C", 0.0, 0.8333, 0.1209], ["C", 0.0, 0.3333, 0.1209], ["Si", 0.1667, 0.6667, 0.1611], ["Si", 0.3333, 0.0, 0.1611], ["Si", 0.1667, 0.1667, 0.1611], ["Si", 0.3333, 0.5, 0.1611], ["Si", 0.5, 0.8333, 0.1611], ["Si", 0.5, 0.3333, 0.1611], ["Si", 0.6667, 0.6667, 0.1611], ["Si", 0.8333, 0.0, 0.1611], ["Si", 0.6667, 0.1667, 0.1611], ["Si", 0.8333, 0.5, 0.1611], ["Si", 0.0, 0.8333, 0.1611], ["Si", 0.0, 0.3333, 0.1611], ["C", 1.0, 0.5, 0.1745], ["C", 0.1667, 0.8333, 0.1745], ["C", 0.0, 0.0, 0.1745], ["C", 0.1667, 0.3333, 0.1745], ["C", 0.3333, 0.6667, 0.1745], ["C", 0.3333, 0.1667, 0.1745], ["C", 0.5, 0.5, 0.1745], ["C", 0.6667, 0.8333, 0.1745], ["C", 0.5, 1.0, 0.1745], ["C", 0.6667, 0.3333, 0.1745], ["C", 0.8333, 0.6667, 0.1745], ["C", 0.8333, 0.1667, 0.1745], ["Si", 1.0, 0.5, 0.2148], ["Si", 0.1667, 0.8333, 0.2148], ["Si", 0.0, 0.0, 0.2148], ["Si", 0.1667, 0.3333, 0.2148], ["Si", 0.3333, 0.6667, 0.2148], ["Si", 0.3333, 0.1667, 0.2148], ["Si", 0.5, 0.5, 0.2148], ["Si", 0.6667, 0.8333, 0.2148], ["Si", 0.5, 1.0, 0.2148], ["Si", 0.6667, 0.3333, 0.2148], ["Si", 0.8333, 0.6667, 0.2148], ["Si", 0.8333, 0.1667, 0.2148], ["C", 0.1667, 0.6667, 0.2283], ["C", 0.3333, 0.0, 0.2283], ["C", 0.1667, 0.1667, 0.2283], ["C", 0.3333, 0.5, 0.2283], ["C", 0.5, 0.8333, 0.2283], ["C", 0.5, 0.3333, 0.2283], ["C", 0.6667, 0.6667, 0.2283], ["C", 0.8333, 0.0, 0.2283], ["C", 0.6667, 0.1667, 0.2283], ["C", 0.8333, 0.5, 0.2283], ["C", 0.0, 0.8333, 0.2283], ["C", 0.0, 0.3333, 0.2283], ["H", 0.1667, 0.6667, 0.2511], ["H", 0.3333, 0.0, 0.2511], ["H", 0.1667, 0.1667, 0.2511], ["H", 0.3333, 0.5, 0.2511], ["H", 0.5, 0.8333, 0.2511], ["H", 0.5, 0.3333, 0.2511], ["H", 0.6667, 0.6667, 0.2511], ["H", 0.8333, 0.0, 0.2511], ["H", 0.6667, 0.1667, 0.2511], ["H", 0.8333, 0.5, 0.2511], ["H", 0.0, 0.8333, 0.2511], ["H", 0.0, 0.3333, 0.2511], ["In", 0.8304, 0.691, 0.9223], ["In", 0.495, 0.8663, 0.7955], ["O", 0.7508, 0.3133, 0.7757], ["O", 0.6411, 0.3637, 0.7148], ["In", 0.1763, 0.9928, 0.9401], ["In", 0.7814, 0.7459, 0.6955], ["O", 0.3079, 0.4551, 0.8081], ["O", 0.2338, 0.0701, 0.7943], ["O", 0.2567, 0.0174, 0.8629], ["In", 0.0356, 0.5827, 0.6965], ["O", 0.288, 0.8838, 0.9161], ["In", 0.983, 0.4856, 0.8757], ["O", 0.2251, 0.7469, 0.7193], ["O", 0.4165, 0.7101, 0.8973], ["O", 0.8203, 0.2912, 0.8972], ["O", 0.5239, 0.8515, 0.7481], ["O", 0.4325, 0.7621, 0.8377], ["O", 0.3365, 0.6729, 0.9635], ["In", 0.1903, 0.9425, 0.7097], ["O", 0.6811, 0.8496, 0.797], ["In", 0.7223, 0.4785, 0.7528], ["O", 0.0914, 0.5092, 0.7848], ["O", 0.1295, 0.5008, 0.9108], ["O", 0.8895, 0.9496, 0.737], ["O", 0.6413, 0.5832, 0.6686], ["O", 0.1684, 0.5721, 0.6671], ["O", 0.8239, 0.1622, 0.8353], ["O", 0.3459, 0.6545, 0.6181], ["O", 0.391, 0.2489, 0.6738], ["In", 0.9434, 0.3242, 0.7633], ["O", 0.1675, 0.3337, 0.619], ["O", 0.8406, 0.6741, 0.6195], ["O", 0.1888, 0.1499, 0.7272], ["O", 0.939, 0.5193, 0.7371], ["O", 0.2643, 0.7997, 0.7953], ["In", 0.5657, 0.7102, 0.8682], ["O", 0.661, 0.3401, 0.9636], ["O", 0.0899, 0.9977, 0.6769], ["O", 0.7649, 0.9, 0.8636], ["O", 0.9348, 0.5787, 0.9131], ["In", 0.8378, 0.3712, 0.9379], ["O", 0.5336, 0.0379, 0.875], ["In", 0.4169, 0.271, 0.7176], ["In", 0.7671, 0.0905, 0.8787], ["O", 0.8631, 0.402, 0.6722], ["O", 0.7016, 0.5718, 0.7897], ["In", 0.7148, 0.2646, 0.819], ["O", 0.5979, 0.5713, 0.844], ["O", 0.321, 0.9356, 0.6746], ["In", 0.4694, 0.1345, 0.6495], ["O", 0.6632, 0.9621, 0.917], ["In", 0.0113, 0.8464, 0.6432], ["In", 0.8543, 0.977, 0.8232], ["In", 0.0913, 0.0571, 0.8819], ["O", 0.4974, 0.9871, 0.6213], ["O", 0.9897, 0.1641, 0.7856], ["In", 0.1702, 0.9028, 0.8242], ["O", 0.6107, 0.0872, 0.6787], ["O", 0.3249, 0.1489, 0.6194], ["O", 0.1675, 0.8247, 0.6198], ["O", 0.8324, 0.6647, 0.9648], ["In", 0.9818, 0.1011, 0.703], ["O", 0.0764, 0.8514, 0.7486], ["O", 0.5277, 0.2884, 0.8293], ["In", 0.6928, 0.8065, 0.7551], ["O", 0.0069, 0.0064, 0.9651], ["O", 0.1725, 0.33, 0.9647], ["In", 0.6882, 0.9874, 0.6487], ["In", 0.7465, 0.2571, 0.7044], ["O", 0.6819, 0.6394, 0.7324], ["O", 0.9687, 0.1383, 0.9052], ["O", 0.6261, 0.6353, 0.9094], ["O", 0.1429, 0.7153, 0.8514], ["O", 0.8973, 0.2246, 0.7244], ["In", 0.4721, 0.3374, 0.94], ["In", 0.1255, 0.6923, 0.7599], ["O", 0.8364, 0.1668, 0.6222], ["In", 0.429, 0.1233, 0.7741], ["In", 0.2004, 0.1966, 0.6482], ["In", 0.0732, 0.0367, 0.7645], ["O", 0.3356, 0.1585, 0.9655], ["O", 0.5327, 0.0677, 0.8034], ["In", 0.2968, 0.7695, 0.6468], ["O", 0.2604, 0.2186, 0.9119], ["O", 0.4955, 0.5103, 0.9635], ["In", 0.2227, 0.6052, 0.8218], ["O", 0.1553, 0.8245, 0.9662], ["O", 0.6484, 0.317, 0.6219], ["In", 0.4515, 0.8916, 0.7078], ["O", 0.7984, 0.937, 0.6801], ["O", 0.5002, 0.9979, 0.9653], ["O", 0.0792, 0.2599, 0.6731], ["O", 0.6651, 0.8255, 0.6197], ["In", 0.5167, 0.0373, 0.9234], ["O", 0.475, 0.3326, 0.7633], ["O", 0.4076, 0.0603, 0.7304], ["In", 0.8452, 0.0197, 0.9419], ["In", 0.1071, 0.2893, 0.8211], ["In", 0.1453, 0.3277, 0.9222], ["In", 0.5153, 0.709, 0.9364], ["In", 0.1642, 0.6714, 0.938], ["O", 0.5333, 0.2391, 0.9104], ["In", 0.5121, 0.6379, 0.6443], ["O", 0.0625, 0.1052, 0.8419], ["O", 0.9505, 0.8327, 0.8189], ["O", 0.492, 0.4784, 0.6182], ["In", 0.466, 0.1929, 0.8682], ["In", 0.4898, 0.4401, 0.806], ["O", 0.9777, 0.4996, 0.6189], ["In", 0.0218, 0.3726, 0.6451], ["O", 0.8382, 0.1872, 0.9641], ["O", 0.0022, 0.8932, 0.9116], ["O", 0.6804, 0.8369, 0.9654], ["O", 0.007, 0.5036, 0.9656], ["In", 0.3387, 0.8311, 0.874], ["O", 0.8419, 0.464, 0.8417], ["O", 0.4896, 0.7912, 0.6701], ["O", 0.9383, 0.6974, 0.6782], ["In", 0.7615, 0.4992, 0.6483], ["O", 0.0155, 0.0124, 0.6199], ["O", 0.1125, 0.4338, 0.8504], ["In", 0.8017, 0.624, 0.8292]]}, "definitions": "The barrier for holes is the channel's valence edge less the insulator's, and that for electrons is the insulator's conduction edge less the channel's. By our own rule, the glass's valence edge passes over one filled level for every 20 anions, which in oxides usually puts it 0.2 to 0.7 eV under the highest, and with nitrogen can put it further. Its conduction edge passes over up to as many empty levels that are spread over fewer than ten atoms.", "notes_on_the_results": {"known_limit": "Against 12 measured cases on GaN and SiC, ten of this method's conduction edges were within about 0.8 eV, as often high as low. MgO's was about 3 eV too low, and that of an oxide of Al and Ti 1.5 eV too high. So a change in the barrier for electrons between insulators was no better than predicting none. "}, "run_times": ["r²SCAN and HSE06 on the channel's crystal (8 atoms): 8 s on 16 vCPUs (Intel Xeon).", "melt, quench and vibrations of the glass with PET-MAD, 6 runs (115 atoms): 1,498 to 3,510 s each on 4 vCPUs (AMD EPYC, Intel Xeon).", "r²SCAN relaxation of the glass in the DFT code, 6 runs (115 atoms): 99 to 531 s each on 16 vCPUs (AMD EPYC, Intel Xeon).", "levels of the glass in the DFT code, once with HSE06 and twice with dielectric-dependent PBE0, 6 runs (115 atoms): 359 to 813 s each on 16 vCPUs (AMD EPYC, Intel Xeon).", "melt and quench of the insulator on the channel with PET-MAD, 10 runs (290 atoms): 817 to 3,696 s each on 16 vCPUs (AMD EPYC, Intel Xeon).", "r²SCAN relaxation of the stack in the DFT code, 10 runs (386 atoms): 225 to 794 s each on 16 vCPUs (AMD EPYC, Intel Xeon)."]}